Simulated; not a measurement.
{"formula": "Li2SrThSe4", "space_group": "P2/m", "property": "refractive index and optical absorption", "method": {"name": "r²SCAN+rVV10 by independent particles, moved to HSE06's gap, without excitons, local fields, phonons or spin–orbit coupling", "program": "dft", "known_error": "In our tests on 54 crystals with direct gaps over 1.2 eV, it missed the refractive index measured below the gap by 3% on average, while Abbe numbers were about a quarter too high, and absorption near the edge was often only half the measured."}, "notes": ["The onsets share the error of HSE06's gap. In our tests on 150 semiconductors to which it gave 1 to 4 eV, HSE06 missed the measured gap by 0.3 eV on average, and was up to about 1 eV too narrow in ionic ones.", "The remaining notes are on the crystal's structure and ground state.", "The gap in r²SCAN+rVV10 is typically 20 to 30% too narrow, by our tests."], "caution": "Some of these results are doubtful; see the notes after them.", "structure": {"cell": {"a": 6.883, "b": 4.263, "c": 7.371, "beta": 110.11}, "sites": [["Li", "1a", 0, 0, 0], ["Li", "1f", 0, 0.5, 0.5], ["Sr", "1e", 0.5, 0.5, 0], ["Th", "1g", 0.5, 0, 0.5], ["Se", "2m", 0.2394, 0, 0.7316], ["Se", "2n", 0.2396, 0.5, 0.2612]], "relaxed_in": "r²SCAN+rVV10", "starting_structure": "a calculated one from the Alexandria database"}, "values": {"refractive_index_at_long_wavelengths": 2.42, "electronic_permittivity": 5.85, "refractive_index_at_589_nm": 2.59, "refractive_index_at_589_nm_by_polarisation": {"at 54° from a": 2.52, "along b": 2.61, "at 33° from c": 2.64}, "birefringence_at_long_wavelengths": 0.099, "birefringence_at_589_nm": 0.117, "abbe_number": null, "onset_of_direct_absorption_at_1_per_μm_eV": 3.12, "onset_above_band_gap_eV": 0.78, "onset_of_direct_absorption_at_10_per_μm_eV": 3.45, "direct_absorption_at_589_nm_per_μm": 0, "efficiency_of_an_ideal_solar_cell_0.5_μm_thick_by_direct_absorption_percent": 4.4}, "ground_state": {"method": "r²SCAN+rVV10", "program": "dft", "energy_above_hull_meV_per_atom": 62, "magnetic_order": "none"}, "notes_on_the_results": {"notes": ["Every transition is moved up by 0.33 eV, which makes the least direct gap 2.35 eV, as in HSE06. That is also its band gap.", "The transition across r²SCAN+rVV10's least direct gap, at Γ, is weak: its Kane energy 2|p|²/m is 0.05 eV, as a mean over polarisations. The first transition at that point whose mean Kane energy is 1 eV or more lies 1.13 eV higher.", "Direct absorption that is under 1 per μm, but can still matter in a thick piece, begins at the least direct gap of 2.35 eV.", "Some polarisation reaches 1 per μm at 3.02 eV, and at 3.27 eV all of them do, a spread of 0.25 eV. The first polarisation lies at 35° from a and the last at 9° from c, 84° apart.", "Up to 9 eV, the mean ε₂, smoothed by 0.1 eV, has peaks of 7.6 at 4.0 eV, 7.9 at 4.6 eV and 8.0 at 6.8 eV.", "The mean index rises by 0.1579 from 656 to 486 nm, for an Abbe number of 10.1, which doesn't count, since the crystal absorbs at or near those wavelengths.", "Sunlight (AM1.5G) offers 8.3 mA/cm² above the band gap of 2.35 eV, of which a film 500 nm thick on a mirror, with no reflection at its front, absorbs 2.4. With only the radiative loss of a perfect absorber with that gap, a film's efficiency would be 4.4%.", "Spin–orbit coupling, which is left out, narrows the least direct gap by 0.05 eV, and may move the onsets by as much."]}, "run_times": {"this_property": ["HSE06 single point with band energies (8 atoms, 48 k-points, bands at 6 k-points): 18 s on 16 vCPUs (Intel Xeon).", "r²SCAN+rVV10 single point with independent-particle optics (8 atoms, 96 k-points, 48-point k-mesh for the optics, 101 bands, k·p interpolation between the k-points): 93 s on 4 vCPUs (Intel Xeon).", "r²SCAN+rVV10 single point with independent-particle optics (8 atoms, 96 k-points, 1 k-point for the optics, 32 empty bands): 41 s on 4 vCPUs (Intel Xeon).", "Together these used 14 vCPU-minutes."]}}